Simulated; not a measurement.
{"formula": "Y5Pd4Ge6", "space_group": "Immm", "property": "electric field gradients and quadrupole couplings", "method": {"name": "r²SCAN", "program": "our DFT code", "known_error": "In our tests on 74 crystals, 83 quadrupole couplings of various elements lay typically 10% from the measured ones, and within 25% four times in five, though small ones can be far off."}, "notes": ["The gradients are for atoms at rest. Vzz is the tensor's principal value of largest size. A coupling is the size of eQVzz/h, for the isotope's tabulated quadrupole moment Q (Stone, IAEA, INDC(NDS)-0833, 2021). A site's number counts its element's sites in the structure's order.", "The gradient at Pd is what is left of large parts that cancel. In our repeats of gradients over 0.3 × 10²¹ V/m² that passed our other checks, our DFT code's and VASP's sizes differed by over a quarter at 3 of 36 sites of Pd and 12 of 55 of Pt."], "caution": "Some of these results are doubtful; see the notes after them.", "values": {"sites": {"Y1": {"Vzz_1e21_V_per_m2": -3.07, "asymmetry": 0.55}, "Y2": {"Vzz_1e21_V_per_m2": 3.23, "asymmetry": 0.3}, "Y3": {"Vzz_1e21_V_per_m2": -0.69, "asymmetry": 0.42}, "Pd": {"Vzz_1e21_V_per_m2": 6.28, "asymmetry": 0.28, "isotope": "105Pd", "quadrupole_coupling_size_MHz": 100, "highest_NQR_line_MHz": 29.6}, "Ge1": {"Vzz_1e21_V_per_m2": 7.52, "asymmetry": 0.8, "Vzz_axis": "along c (towards a neighbouring Ge)", "isotope": "73Ge", "quadrupole_coupling_size_MHz": 35.6, "highest_NQR_line_MHz": 5.62}, "Ge2": {"Vzz_1e21_V_per_m2": 7.66, "asymmetry": 0.52, "Vzz_axis": "at 33° to its shortest bond (to Ge)", "isotope": "73Ge", "quadrupole_coupling_size_MHz": 36.3, "highest_NQR_line_MHz": 5.91}}}, "structure": {"cell": {"a": 4.223, "b": 9.933, "c": 14.096}, "sites": [["Y", "2a", 0, 0, 0], ["Y", "4h", 0, 0.1758, 0.5], ["Y", "4i", 0, 0, 0.2728], ["Pd", "8l", 0, 0.2667, 0.1682], ["Ge", "4j", 0.5, 0, 0.4109], ["Ge", "8l", 0, 0.3729, 0.3508]], "relaxed_in": "r²SCAN", "starting_structure": "a guess, made by putting other elements into another crystal's structure, and relaxing or resizing it with learned potentials"}, "ground_state": {"method": "r²SCAN", "program": "our DFT code", "energy_above_hull_meV_per_atom": 0, "magnetic_order": "none"}, "notes_on_the_results": {"notes": ["By Löwdin's projections, Ge1's p orbital along the axis of Vzz holds 0.91 electrons, and the two across it 1.14 each on average; Ge2's p orbital along the axis of Vzz holds 0.93 electrons, and the two across it 1.08 each on average. These counts move charge from anions to cations, so they compare only between sites with like neighbours, and to about 0.03 electron. In our tests such counts followed large changes of a gradient, but not always those of about 10%.", "At Y1, Y2, Y3 and Pd, a coarser mesh of k-points may change the gradient by up to a quarter, or by 0.04 × 10²¹ V/m² where it is small.", "Where the asymmetry is near 1, Vzz's sign and axis say little."]}, "run_times": {"this_property": ["Our DFT code, r²SCAN single point with electric field gradients, 2 runs (15 atoms): 16 s (288 k-points) and 26 s (675 k-points) on 16 vCPUs (AMD EPYC).", "Our DFT code, r²SCAN single point (15 atoms, 288 k-points): 18 s on 16 vCPUs (AMD EPYC).", "Together these used 16 vCPU-minutes."]}}